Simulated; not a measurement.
{"formula": "Ba8AuAs5", "space_group": "I-4", "property": "band gap under pressure", "method": {"name": "r²SCAN+rVV10, from cells of slightly less and more volume with the shape and atoms relaxed, at 0 K", "program": "dft", "known_error": "In our tests of r²SCAN on nine mostly stiff crystals without moments, the gap's dE/d ln V was on average 1.0 eV from the measured one and its dE/dP 7 meV per GPa, though a soft crystal's error per GPa can be many times that."}, "notes": ["The slopes leave out spin–orbit coupling, which can change them.", "The remaining notes are on the crystal's structure and ground state.", "With spin–orbit coupling a gap in r²SCAN+rVV10 is usually too narrow, so it needn't be nearer the real one than the gap without."], "caution": "Some of these results are doubtful; see the notes after them.", "values": {"gap_slope_with_pressure_meV_per_GPa": -26.4, "gap_slope_with_log_volume_eV": 0.87, "least_direct_gap_slope_with_log_volume_eV": 0.67, "hydrostatic_bulk_modulus_GPa": 32.8}, "structure": {"cell": {"a": 9.951, "c": 9.873}, "sites": [["Ba", "8g", 0.0687, 0.1861, 0.3129], ["Ba", "8g", 0.0776, 0.3315, 0.9444], ["Au", "2a", 0, 0, 0], ["As", "2c", 0, 0.5, 0.25], ["As", "8g", 0.13, 0.2536, 0.6265]], "relaxed_in": "r²SCAN+rVV10", "starting_structure": "a calculated one from the Alexandria database"}, "ground_state": {"method": "r²SCAN+rVV10", "program": "dft", "energy_above_hull_meV_per_atom": 0, "band_gap_eV": 1.07, "band_gap_with_spin_orbit_eV": 0.82, "magnetic_order": "none"}, "notes_on_the_results": {"notes": ["With 2% less and more volume (steps of 0.02 in ln V), and the shape and atoms relaxed, the pressure changes by +0.69 and −0.62 GPa, which is a bulk modulus of 32.8 GPa. Each 1% of volume changes a by 0.34% and c by 0.33%.", "The r²SCAN+rVV10 gap changes by −16 meV when squeezed and by +19 meV when stretched, so dE/d ln V is 0.87 eV and dE/dP is −26.4 meV per GPa.", "The least direct gap changes by −12 meV when squeezed and by +15 meV when stretched, so its dE/d ln V is 0.67 eV and its dE/dP is −20.5 meV per GPa.", "A slope of under 1 eV in the volume is within the method's error, so even its sign is unsure.", "The remaining notes are on the crystal's structure and ground state.", "At its size, the gap in r²SCAN+rVV10 is typically 20 to 40% too narrow, by our tests, and can be under half the real one."]}, "run_times": {"this_property": ["r²SCAN+rVV10 relaxation in a fixed cell, 5 runs (14 atoms, 96 k-points): from 13 s (1 step) to 24 s (3 steps) on 16 vCPUs (AMD EPYC), summing to 97 s.", "r²SCAN+rVV10 single point with band energies (14 atoms, 3×3×3 k-mesh, bands at 36 k-points): 14 s on 16 vCPUs (AMD EPYC).", "r²SCAN+rVV10 single point with band energies, 2 runs (14 atoms, 3×3×3 k-mesh, bands at 12 k-points): 25 s each on 4 vCPUs (AMD EPYC).", "Together these used 33 vCPU-minutes."]}}